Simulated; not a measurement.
{"formula": "Rh3Ga", "space_group": "Imm2", "property": "electric field gradients and quadrupole couplings", "method": {"name": "r²SCAN", "program": "dft", "known_error": "In our tests on 74 crystals, 83 quadrupole couplings of various elements lay typically 10% from the measured ones, and within 25% four times in five, though small ones can be far off."}, "notes": ["The gradients are for atoms at rest. Vzz is the tensor's principal value of largest size. A coupling is the size of eQVzz/h, for the isotope's tabulated quadrupole moment Q (Stone, IAEA, INDC(NDS)-0833, 2021). A site's number counts its element's sites in the structure's order."], "caution": "Some of these results are doubtful; see the notes after them.", "structure": {"cell": {"a": 2.754, "b": 8.584, "c": 4.655}, "sites": [["Rh", "2a", 0, 0, 0], ["Rh", "4d", 0, 0.244, 0.3436], ["Ga", "2b", 0, 0.5, 0.0067]], "relaxed_in": "r²SCAN", "starting_structure": "a calculated one from the Alexandria database"}, "values": {"sites": {"Rh1": {"Vzz_1e21_V_per_m2": -3.38, "asymmetry": 0.78}, "Rh2": {"Vzz_1e21_V_per_m2": -2.35, "asymmetry": 0.83}, "Ga": {"Vzz_1e21_V_per_m2": 4.28, "asymmetry": 0.65, "Vzz_axis": "along a (towards a neighbouring Ga)", "isotope": "69Ga", "quadrupole_coupling_size_MHz": 17.7, "highest_NQR_line_MHz": 9.45}}}, "ground_state": {"method": "r²SCAN", "program": "dft", "energy_above_hull_meV_per_atom": 68, "magnetic_order": "none"}, "notes_on_the_results": {"notes": ["By Löwdin's projections, Ga's p orbital along the axis of Vzz holds 0.69 electrons, and the two across it 0.81 each on average. These counts move charge from anions to cations, so they compare only between sites with like neighbours, and to about 0.03 electron. In our tests an imbalance of under 0.2 electron followed the gradient poorly.", "At Rh1 and Rh2, a coarser mesh of k-points may change the gradient by up to a quarter, or by 0.04 × 10²¹ V/m² where it is small.", "Where the asymmetry is near 1, Vzz's sign and axis say little.", "The remaining notes are on the crystal's structure and ground state.", "Another structure of this formula, one from the Materials Project in space group I4/mmm, lies 53 meV per atom below the crystal."]}, "run_times": {"this_property": ["r²SCAN single point with electric field gradients, 2 runs (4 atoms): 16 s (7,680 k-points) and 54 s (18,432 k-points) on 16 vCPUs.", "r²SCAN single point (4 atoms, 3,888 k-points): 21 s on 4 vCPUs (AMD EPYC).", "Together these used 20 vCPU-minutes."]}}